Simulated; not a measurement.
{"formula": "TlInSn2Br6", "space_group": "R3", "property": "band gap", "method": {"name": "HSE06, without phonons or spin–orbit coupling, but for the values that name the coupling", "program": "dft", "known_error": "In our tests on 56 compounds of Tl, Pb or Bi, HSE06 without spin–orbit coupling missed the measured gap by 0.5 eV on average, and was usually too wide."}, "notes": ["HSE06's band edges were sought on its k-mesh, at points where the ground state's bands lie at or near their edges, and where its own levels pointed to a narrower gap. So a place that symmetry doesn't fix is usually taken from those bands, and is only rough.", "The change that spin–orbit coupling makes to the gap is from HSE06 made self-consistent with it.", "If this is a halide perovskite, its gap with the coupling is far too narrow: in our tests by 0.5 eV with germanium, and in static cubic cells by 1.1 to 2.1 with tin and 1.5 with lead.", "Coordinates of k are in the reciprocal axes of the conventional cell."], "caution": "The crystal's structure or ground state is in some doubt; see the notes after the results.", "structure": {"cell": {"a": 8.492, "c": 16.383}, "sites": [["Tl", "3a", 0, 0, 0], ["In", "3a", 0, 0, 0.497], ["Sn", "3a", 0, 0, 0.2474], ["Sn", "3a", 0, 0, 0.7446], ["Br", "9b", 0.0588, 0.4216, 0.5123], ["Br", "9b", 0.0673, 0.6476, 0.0179]], "relaxed_in": "r²SCAN+rVV10", "starting_structure": "a calculated one from the Alexandria database"}, "values": {"band_gap_eV": 3.3, "gap_type": "indirect", "valence_top_at": "Γ", "conduction_bottom_at": "near k = (0.04, 0.59, 0.56)", "least_direct_gap_eV": 3.49, "least_direct_gap_at": "near k = (0.6, −0.58, 0.53)", "band_gap_with_spin_orbit_eV": 3.13, "least_direct_gap_with_spin_orbit_eV": 3.3}, "ground_state": {"method": "r²SCAN+rVV10", "program": "dft", "energy_above_hull_meV_per_atom": 51, "band_gap_eV": 2.86, "band_gap_with_spin_orbit_eV": 2.68, "magnetic_order": "none"}, "notes_on_the_results": {"notes": ["The remaining notes are on the crystal's structure and ground state.", "The crystal's relaxation moved far from the starting structure."]}, "run_times": {"this_property": ["HSE06 single point with band energies, 2 runs (10 atoms): 16 s (16 k-points, bands at 4 k-points) and 44 s (3×3×3 k-mesh, bands at 5 k-points) on 16 vCPUs (Intel Xeon).", "HSE06+SOC single point with band energies (10 atoms, 16 k-points, bands at 4 k-points): 3.7 min on 16 vCPUs (Intel Xeon).", "Together these used 75 vCPU-minutes."]}}